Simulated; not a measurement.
{"property": "adsorption energy", "adsorbate": "SiH3(NSi2H6)", "adsorbate_name": "trisilylamine", "adsorbate_formula": "H9NSi3", "surface": "bare hexagonal La₂O₃(0001)", "series": ["Adsorption of the monoaminosilanes on bare hexagonal La₂O₃(0001), changing the amino group", "Adsorption of SiH3(NSi2H6) on bare oxides, changing the oxide"], "definition": "The energy of the slab with one adsorbate, less those of the relaxed clean slab and the free adsorbate, so that a negative one means binding. It has no zero-point, thermal or spin–orbit term.", "method": "Plane-wave PAW DFT, with a dipole correction and Gaussian smearing of 0.01 eV, extrapolated to none. r²SCAN+rVV10 relaxed the slabs at a cutoff of 570 eV with the Γ point. rev-vdW-DF2, RPBE-D3, HSE06-D3 and ωB97M-V are self-consistent single points on those structures, at 510 eV (570 for ωB97M-V). D3 is the dftd3 library's, with zero damping for RPBE and Becke–Johnson damping for HSE06. The free adsorbate is in a box, at Γ, relaxed from a conformer that the learned potential OrbMol chose. The DFT code's cutoffs are the middle of a smooth edge, and its single points have its search for lower electronic states. The slab's runs have no spin, and that with the adsorbate was tested for a magnetic state.", "slab": "The slab was cut from the bulk crystal, with 2 layers of five planes, of which the lowest is held. Its back is bare and relaxed. Its cell has 54 O and 36 La, and one adsorbate on one side, which is 0.83 per nm².", "search": "The learned potential PET-MAD with D3 and another learned potential proposed poses from 240 starts and 48 further moves. DFT took a few steps in 10 trials, and went on to relax 4. The search was for the whole molecule, and didn't look for its reactions, whose products may lie much lower. Starts were put in contact, so a barrier may lie between the gas and a structure here.", "known_errors": "Against 25 measured energies of small molecules on bare MgO, TiO₂ and ZnO, r²SCAN+rVV10 passed our check. It missed them by 0.12 eV on average (20% of their mean), always binding too strongly, and changes between like cases by 0.08 eV (23%). The other methods' errors in the energies were 9% in rev-vdW-DF2, 17% in RPBE-D3, 24% in HSE06-D3 and 19% in ωB97M-V. None of those adsorbates had Si, so this case counts as unchecked. In 76 adsorptions of molecules on silicon and, less often, its oxide and nitride, mostly weak ones, the mean differences from our values corrected to CCSD(T) were 8% (0.05 eV) for r²SCAN+rVV10, 10% for rev-vdW-DF2, 12% for ωB97M-V, 15% for RPBE-D3 and 17% for HSE06-D3. In 70 random cases, two searches that were at least as thorough as this one differed by over 0.05 eV in five (by up to 1.2 eV, or about 50%), and in a sixth only one of them found a minimum with the molecule whole. So a lower structure is missed in a few per cent or more. In 25 cases, 1.3 to 2 times the area moved the energy by 0.02 eV on average (1%), and 0.19 at most. In 27 cases on nine crystalline faces, a slab half as thick again moved it by 0.01 eV on average (1%) and 0.08 at most, but on rutile TiO₂(110) the thickness moved it by up to 0.3 eV (12%).", "adsorption_energy_eV": {"r²SCAN+rVV10": -1.39, "rev-vdW-DF2": -0.9, "RPBE-D3": -0.56, "HSE06-D3": -2.01, "ωB97M-V": -1.36}, "agreement": "The 5 functionals agree on the sign. They span 1.45 eV, or 104% of r²SCAN+rVV10's value.", "log10_of_the_desorption_rate_per_s": {"about": "Only an estimate, which takes the binding energy for the barrier. Its prefactor of 1e16 per second is assumed, and could be off by two or three powers of ten. Each 0.1 eV of error in the energy is about another, and r²SCAN+rVV10 mostly binds too strongly, so the true rate is probably higher, and may lie outside the range. A reaction may come first.", "150 °C": {"r²SCAN+rVV10": -1, "range_over_the_functionals": [-8, 9]}, "300 °C": {"r²SCAN+rVV10": 4, "range_over_the_functionals": [-2, 11]}}, "in_r²SCAN+rVV10": {"geometry": {"about": "A bond here is a distance within 0.4 Å of the sum of two covalent radii, or 0.3 Å with H.", "binding": "2 of its Si are each bonded to 1 O of the surface; 3 of its H are each bonded to 1 La of the surface; its N is bonded to 1 La of the surface; 1 of its Si is bonded to 1 La of the surface. Within the slab 1 La–O bond formed.", "bonds_to_the_surface": {"adsorbate Si (which had bonds to 3 H and 1 N) to surface O (which had bonds to 3 La)": {"ang": [1.69, 1.71], "bond_index_ICOBI": [0.67, 0.65]}, "adsorbate H (which had bonds to 1 Si) to surface La (which had bonds to 6 O)": {"ang": [2.36, 2.42, 2.54], "bond_index_ICOBI": [0.24, 0.23, 0.18]}, "adsorbate N (which had bonds to 3 Si) to surface La (which had bonds to 6 O)": {"ang": [2.87], "bond_index_ICOBI": [0.22]}, "adsorbate Si (which had bonds to 3 H and 1 N) to surface La (which had bonds to 6 O)": {"ang": [3.37], "bond_index_ICOBI": [null]}}, "height_of_its_lowest_N_over_the_outermost_O_ang": 1.63, "its_most_changed_bonds_free_and_adsorbed_ang": {"Si–N": [[1.733, 2.033], [1.733, 1.784], [1.733, 1.711]], "Si–H": [[1.484, 1.615], [1.485, 1.613], [1.485, 1.611], [1.484, 1.517]]}, "angles_free_and_adsorbed_deg": {"at its bonded N": [[120.0, 120.0, 120.0], [111.8, 117.9, 118.2]]}, "largest_move_in_the_slab_but_for_H_ang": {"O": 0.88}, "shortest_distance_to_its_periodic_images_ang": 6.06}, "parts_of_the_energy_eV": {"straining_the_slab": 1.38, "straining_the_adsorbate": 5.08, "between_its_periodic_images_without_the_slab": 0.0, "joining_the_two_in_those_shapes": -7.85}, "rVV10's_term_within_the_whole_eV": -0.59, "bader_charges_e": {"net_on_the_adsorbate's_atoms": 0.18, "at_its_closest_bonds_before_and_after": {"surface O (which had bonds to 3 La)": [-1.38, -1.55], "adsorbate N (which had bonds to 3 Si)": [-2.41, -2.3], "adsorbate H (which had bonds to 1 Si)": [-0.7, -0.71], "adsorbate Si (which had bonds to 3 H and 1 N)": [2.91, 2.96]}}, "dipole_of_the_free_adsorbate_debye": 0.01, "shift_of_the_vacuum_level_on_adsorption_eV": 0.92, "other_relaxed_structures": [{"binding": "2 of its Si are each bonded to 1 O of the surface; its N is bonded to 1 La of the surface; 1 of its H is bonded to 3 La of the surface; 2 of its H are each bonded to 1 La of the surface.", "closest_bonds": ["adsorbate Si (which had bonds to 3 H and 1 N) to surface O (which had bonds to 3 La), 1.68 Å", "adsorbate N (which had bonds to 3 Si) to surface La (which had bonds to 6 O), 2.70 Å"], "energy_from_the_same_zero_eV": -1.32}, {"binding": "1 of its Si is bonded to 1 O of the surface; 3 of its H are each bonded to 1 La of the surface; 2 of its Si are each bonded to 1 La of the surface.", "closest_bonds": ["adsorbate Si (which had bonds to 3 H and 1 N) to surface O (which had bonds to 3 La), 1.69 Å", "adsorbate H (which had bonds to 1 Si) to surface La (which had bonds to 6 O), 2.50 Å"], "energy_from_the_same_zero_eV": -1.27}], "structure": {"about": "In Å, from the slab's nearest atom, with z along the outward normal.", "cell_ang": [[11.786, 0.0, 0.0], [-5.893, 10.207, 0.0], [0.0, 0.0, 31.0]], "adsorbate": ["Si 1.62 3.12 1.98", "H 0.49 3.90 1.35", "H 2.82 3.93 1.58", "H 1.45 3.28 3.44", "Si -0.12 0.44 1.63", "N 1.58 1.52 1.37", "Si 3.04 0.51 1.55", "H -1.47 -0.43 1.69", "H 0.40 -0.13 2.89", "H -0.90 1.74 1.73", "H 3.54 0.06 2.89", "H 2.14 -0.81 1.41", "H 3.98 1.83 1.58"], "nearest_atoms_of_the_slab": ["O 0.00 0.00 0.00", "O 3.87 0.03 0.13", "La 1.93 -1.18 -0.91", "La 3.97 2.38 -0.77", "La -2.06 -1.09 -0.68", "La -0.04 2.36 -0.85", "O 1.95 3.53 -1.09", "O -2.01 3.47 -0.26", "O 5.90 3.49 -0.20", "O 1.94 -3.41 -0.37", "La 1.90 5.85 -0.82", "O -4.01 0.09 -0.30", "O -0.03 6.91 -0.12", "O -2.04 -3.34 -0.15", "La -1.95 5.72 -0.78", "O 1.91 0.90 -2.32", "O -0.27 4.77 -2.35"]}}, "orbital_levels_from_the_vacuum_eV": {"about": "A thin slab's edges differ from a thick crystal's, and may be those of either face. An empty level within 1.2 eV of the vacuum is left out.", "r²SCAN+rVV10": {"clean_slab_over_the_whole_zone": {"highest_filled": -5.74, "lowest_empty": -1.34}, "free_adsorbate": {"highest_filled": -6.68}, "clean_slab_on_the_mesh": {"highest_filled": -5.81, "lowest_empty": -1.34}, "with_the_adsorbate_on_the_mesh": {"highest_filled": -6.0, "lowest_empty": -2.29, "shares_of_those_on_the_adsorbate": [0.85, 0.02]}}, "HSE06": {"clean_slab_over_the_whole_zone": {"highest_filled": -6.36}, "free_adsorbate": {"highest_filled": -7.3}, "clean_slab_on_the_mesh": {"highest_filled": -6.44}, "with_the_adsorbate_on_the_mesh": {"highest_filled": -6.46, "lowest_empty": -1.94, "shares_of_those_on_the_adsorbate": [0.86, 0.0]}}}, "runs_below": "They are those on the slab with its adsorbate, and any that ran out of memory. The references' had like inputs, and are left out with their warnings. The first steps were stopped after six on purpose, which the DFT code can call a failure.", "run_times": ["relaxations with a learned potential, and not DFT (103 atoms): 10 s on one shared H100.", "search for poses with the learned potential PET-MAD-S 1.6.0 and D3 (103 atoms): 917 s on 16 vCPUs (Intel Xeon).", "r²SCAN+rVV10 first steps from several poses in the DFT code, 3 runs (103 atoms): 175 to 356 s each on 8 vCPUs (AMD EPYC).", "r²SCAN+rVV10 relaxation, 4 runs (103 atoms): 102 to 211 s each on 8 vCPUs (AMD EPYC, Intel Xeon).", "r²SCAN+rVV10 single point, 3 runs (103 atoms): 129 to 235 s each on 8 vCPUs (AMD EPYC).", "rev-vdW-DF2 and RPBE single points (103 atoms): 81 s on 8 vCPUs (Intel Xeon).", "HSE06 single point (103 atoms): 965 s on 8 vCPUs (Intel Xeon).", "run in the DFT code that needed more memory: 503 s on 8 vCPUs (AMD EPYC).", "ωB97M-V single point (103 atoms): 588 s on 16 vCPUs (AMD EPYC)."]}